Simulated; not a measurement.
{"formula": "RhSbS", "space_group": "P2_13", "property": "infrared spectrum", "method": {"name": "r²SCAN, from the harmonic vibrations at Γ and the Born charges", "program": "our DFT code", "known_error": "In our tests of r²SCAN on 200 measured infrared and Raman lines of 41 crystals, half of the frequencies were within 1.6% and nine in ten within 7%, soft ones worst, but no intensity was compared with a measurement."}, "notes": ["By symmetry, the optical modes are 3A + 3E, seen in Raman spectra alone; and 8T, seen in both Raman and infrared spectra.", "Only a few kinds of bond are examined in naming a mode's motion, so it may also stretch others.", "The lines are at their harmonic, transverse frequencies. Stability away from Γ wasn't calculated. Intensities are areas, averaged over directions and for a mole of the formula as it's written. A relative one has the largest as 100, and is null where symmetry forbids the line. Only the main shares of the kinetic energy are given.", "The values leave out spin–orbit coupling."], "caution": "The crystal's structure or ground state is in some doubt; see the notes after the results.", "values": {"infrared_active_lines": 8, "strongest_line_cm-1": 217, "its_intensity_km_per_mol": 416, "total_intensity_km_per_mol": 711, "highest_polar_longitudinal_frequency_cm-1": 345, "lines": [{"frequency_cm-1": 112, "symmetry": "A", "relative_intensity": null, "raman_active": true, "kinetic_energy": "Sb 75%, Rh 19%"}, {"frequency_cm-1": 118, "symmetry": "T", "relative_intensity": 7, "raman_active": true, "kinetic_energy": "Sb 55%, Rh 37%"}, {"frequency_cm-1": 125, "symmetry": "E", "relative_intensity": null, "raman_active": true, "kinetic_energy": "Sb 59%, Rh 38%"}, {"frequency_cm-1": 165, "symmetry": "T", "relative_intensity": 1, "raman_active": true, "kinetic_energy": "Sb 86%"}, {"frequency_cm-1": 191, "symmetry": "T", "relative_intensity": 22, "raman_active": true, "kinetic_energy": "Rh 89%"}, {"frequency_cm-1": 193, "symmetry": "A", "relative_intensity": null, "raman_active": true, "kinetic_energy": "Rh 80%, Sb 20%"}, {"frequency_cm-1": 213, "symmetry": "E", "relative_intensity": null, "raman_active": true, "kinetic_energy": "Rh 48%, Sb 40%"}, {"frequency_cm-1": 217, "symmetry": "T", "relative_intensity": 100, "raman_active": true, "kinetic_energy": "Sb 47%, Rh 43%"}, {"frequency_cm-1": 230, "symmetry": "T", "relative_intensity": 27, "raman_active": true, "kinetic_energy": "Sb 47%, Rh 47%"}, {"frequency_cm-1": 276, "symmetry": "E", "relative_intensity": null, "raman_active": true, "kinetic_energy": "S 85%", "motion": "stretches Rh–S"}, {"frequency_cm-1": 289, "symmetry": "T", "relative_intensity": 0, "raman_active": true, "kinetic_energy": "S 90%", "motion": "stretches Rh–S"}, {"frequency_cm-1": 298, "symmetry": "T", "relative_intensity": 12, "raman_active": true, "kinetic_energy": "S 80%, Rh 19%", "motion": "stretches Rh–S"}, {"frequency_cm-1": 328, "symmetry": "A", "relative_intensity": null, "raman_active": true, "kinetic_energy": "S 93%", "motion": "stretches Sb–S"}, {"frequency_cm-1": 345, "symmetry": "T", "relative_intensity": 0, "raman_active": true, "kinetic_energy": "S 90%", "motion": "stretches Sb–S"}]}, "structure": {"cell": {"a": 6.07}, "sites": [["Rh", "4a", 0.261, 0.261, 0.261], ["Sb", "4a", 0.6296, 0.6296, 0.6296], ["S", "4a", 0.8674, 0.8674, 0.8674]], "relaxed_in": "r²SCAN", "starting_structure": "a calculated one from the Materials Project"}, "ground_state": {"method": "r²SCAN", "program": "our DFT code", "energy_above_hull_meV_per_atom": 0, "magnetic_order": "none"}, "notes_on_the_results": {"notes": ["The Born charges, as means over directions and each element's atoms, are −3.12 for Rh, 3.64 for Sb and −0.52 for S. A line's dipole needn't follow from the mean Born charges, since their principal values run from −4.63 to −2.36 for Rh and from −0.77 to −0.02 for S. A flat surface's strongest phonon polariton, at which the permittivity is −1, lies at 241 cm⁻¹.", "The remaining notes are on the crystal's structure and ground state.", "Only estimates put some other structures of this formula higher, so one may still be lower. They rest partly on a stored DFT result in VASP's r²SCAN+D3, shifted by a fit to the scale of our DFT code's r²SCAN, and partly on a structure that a learned potential relaxed, and DFT didn't.", "Without spin–orbit coupling, a narrow gap in r²SCAN of a compound of Sb, Te, Hg or Tl can be too wide as well as too narrow."]}, "run_times": {"this_property": ["Our DFT code, r²SCAN DFPT Γ-point phonons, permittivity and Born charges with their ground state (12 atoms, 5×5×5 k-mesh, further k-points of its own for the field's response): 40 s on 16 vCPUs (AMD EPYC)."]}}